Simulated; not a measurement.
{"formula": "Ho2Ni2In", "space_group": "P4/mbm", "property": "electric field gradients and quadrupole couplings", "method": {"name": "r²SCAN", "program": "our DFT code", "known_error": "In our tests on 74 crystals, 83 quadrupole couplings of various elements lay typically 10% from the measured ones, and within 25% four times in five, though small ones can be far off."}, "notes": ["The gradients are for atoms at rest. Vzz is the tensor's principal value of largest size. A coupling is the size of eQVzz/h, for the isotope's tabulated quadrupole moment Q (Stone, IAEA, INDC(NDS)-0833, 2021).", "Spin–orbit coupling is left out, which can move the gradients at and beside In. In our tests it moved some heavy elements' by next to nothing, and Bi's in Bi₂Se₃ by over half.", "The gradient at Ni is less sure than the known error says. In our repeats of gradients over 0.3 × 10²¹ V/m² that passed our other checks, our DFT code's and VASP's sizes differed by over a quarter at 17 of 48 sites of Ni and 12 of 44 of Ir, against 4% of all others.", "In our tests on five metals of lanthanides with 4f in the core, each relaxed in both codes, our DFT code's and VASP's gradients at atoms other than the lanthanide and Pt differed by up to a quarter, and small ones and their asymmetries by more.", "Any hyperfine field from the 4f moments of Ho is left out.", "The remaining notes are on the crystal's structure and ground state.", "A real form can lie above another if it is made at high pressure or temperature. DFT can also misrank two forms, as r²SCAN puts rutile above anatase, and hcp Co above bcc.", "Ho is calculated as trivalent, with its 4f electrons held in the core, so their moment and levels are left out. Its PAW file is pslibrary's, regenerated with an added f projector that was set by agreement with VASP."], "caution": "Some of these results are doubtful; see the notes after them.", "values": {"sites": {"Ho": {"Vzz_1e21_V_per_m2": null}, "Ni": {"Vzz_1e21_V_per_m2": 6.73, "asymmetry": 0.11, "isotope": "61Ni", "quadrupole_coupling_size_MHz": 26.4, "highest_NQR_line_MHz": 13.2}, "In": {"Vzz_1e21_V_per_m2": 9.51, "asymmetry": 0.0, "Vzz_axis": "along c", "isotope": "115In", "quadrupole_coupling_size_MHz": 177, "highest_NQR_line_MHz": 29.6}}}, "structure": {"cell": {"a": 7.324, "c": 3.596}, "sites": [["Ho", "4g", 0.1757, 0.6757, 0], ["Ni", "4h", 0.3811, 0.8811, 0.5], ["In", "2b", 0, 0, 0.5]], "relaxed_in": "r²SCAN", "starting_structure": "a calculated one from the Materials Project"}, "ground_state": {"method": "r²SCAN", "program": "our DFT code", "energy_above_hull_meV_per_atom": 29, "magnetic_order_without_4f_moments": "none"}, "notes_on_the_results": {"notes": ["In 10²¹ V/m², Vzz comes out as +7.7 (asymmetry 0.07) at Ho. That isn't given as a value, since the 4f electrons are frozen as a round shell, which leaves out their own gradient.", "By Löwdin's projections, In's p orbital along the axis of Vzz holds 0.73 electrons, and the two across it 0.89 each on average. These counts move charge from anions to cations, so they compare only between sites with like neighbours, and to about 0.03 electron. In our tests an imbalance of under 0.2 electron followed the gradient poorly.", "At Ni, a coarser mesh of k-points may change the gradient by up to a quarter, or by 0.04 × 10²¹ V/m² where it is small.", "The remaining notes are on the crystal's structure and ground state.", "The crystal lies 29 meV per atom above another structure of this formula, one from the Materials Project in space group Cmmm."]}, "run_times": {"this_property": ["Our DFT code, r²SCAN single point with electric field gradients (10 atoms, 2,106 k-points): 21 s on 16 vCPUs (AMD EPYC).", "Our DFT code, r²SCAN single point with electric field gradients (10 atoms, 980 k-points): 36 s on 4 vCPUs (AMD EPYC).", "Our DFT code, r²SCAN single point (10 atoms, 448 k-points): 36 s on 4 vCPUs (AMD EPYC).", "Together these used 10 vCPU-minutes."]}}